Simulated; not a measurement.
{"material": "Pb(001) on C-ended WC(0001) (tungsten carbide structure)", "family": "metal films on conducting carbides and nitrides", "design": {"metal": "Pb(001)", "substrate": "WC(0001):C"}, "interface": "Pb(001) on C-ended WC(0001) (tungsten carbide structure)", "metal_structure": "fcc", "model": "A clean film on a clean face, at 0 K. It is strained to a common cell with at least six of its atoms to a layer, and never to a smaller one or a multiple of that, even where the two lattices match, so it usually meets the face at many different sites. The work of adhesion is the work to part them, or twice the metal's surface energy if that is less. The contact angle follows from it by the Young–Dupré equation.", "method": "r²SCAN+rVV10 with PAW at 450 eV, in the DFT code. The learned potential PET-MAD searched for the face's reconstruction and the film's placing, and DFT relaxed the lowest that it found, with the ceramic's lower half held and the film's outer layers rigid. There is no dipole correction. Each material's crystal and surface energy, and an insulator's band edges, were calculated once beforehand, and aren't among this design's timed runs.", "check_against_measurements": {"summary": "The work of adhesion was compared with published wetting, mostly read at second hand (Samsonov 1980, Xiao 1996, Nicholas 1998, Frage 2002, and others). Nearly all is of liquid drops, whose works were divided by 0.78, the median ratio of the liquids' measured tensions to the calculated surface energies. Only six pairs on these crystals were scored, too few for a verdict. Changes between Ag, Cu, Co and Ni on TiN were 0.89 J/m² off, against 1.68 for predicting none. The one change of substrate was 2.7 J/m² off, against a single doubtful angle for Co on ZrN, so the least change is supported only for a change of metal. On TiN and TiC, Ag, Cu, Co and Sn came out 0.5 to 1.2 J/m² too high. Pairs that reacted in the laboratory or were disputed were left out, though some are allowed here, such as Co on TiC. The angle was not scored, and the height is unchecked. Those six are all on the rock salt structure. Two that were found later, Cu on Mo₂C and Ag on Ti₂SnC, were missed by 0.1 and 0.2 J/m². The second was calculated to wet fully, so its value is just twice silver's surface energy. The other structures are unchecked, as are films of Sb, Bi and compounds.", "properties": {"work of adhesion": {"bar": "missed, with an error in a change of 1.30 J/m² where at most 0.45 was allowed, on 4 independent changes where 8 were needed", "least_change_taken_as_resolved": "1.5 J/m²"}}}, "work_of_adhesion_J_per_m2": 0.93, "work_to_part_J_per_m2": 2.18, "work_to_part_before_sides_relax_J_per_m2": 3.03, "work_to_part_by_PET_MAD_J_per_m2": 2.53, "given_back_as_sides_relax_J_per_m2": {"film": 0.44, "ceramic": 0.4}, "contact_angle_degrees": 0, "metal_surface_energy_J_per_m2": 0.47, "ceramic_surface_energy_mean_of_both_faces_J_per_m2": 5.39, "first_layer_above_highest_ceramic_atom_angstrom": 1.74, "first_layer_to_nearest_ceramic_atom": {"Pb–W": {"least_angstrom": 3.0, "mean_angstrom": 3.11, "film_atoms": 8, "film_atoms_near_the_least": 8, "near_means_within_angstrom": 0.35}, "Pb–C": {"least_angstrom": 2.26, "mean_angstrom": 2.32, "film_atoms": 8, "film_atoms_near_the_least": 8, "near_means_within_angstrom": 0.35}}, "in_the_top_angstrom_of_a_cell_of_the_bare_face": "1 C", "area_angstrom2": 102.4, "film_principal_strains": [0.0268, 0.0163], "angle_as_laid_between_film_shortest_in_plane_bond_and_face_shortest_repeat_degrees": 15.3, "k_mesh": [5, 2, 1], "structure_relaxed_by_PET_MAD": {"cell_angstrom": [[-0.0, 5.035, 0.0], [-20.347, 0.0, 0.0], [0.0, 0.0, 27.415]], "elements": ["W", "W", "W", "W", "W", "W", "W", "W", "W", "W", "W", "W", "W", "W", "C", "C", "C", "C", "C", "C", "C", "C", "C", "C", "C", "C", "C", "C", "W", "W", "W", "W", "W", "W", "W", "W", "W", "W", "W", "W", "W", "W", "C", "C", "C", "C", "C", "C", "C", "C", "C", "C", "C", "C", "C", "C", "W", "W", "W", "W", "W", "W", "W", "W", "W", "W", "W", "W", "W", "W", "C", "C", "C", "C", "C", "C", "C", "C", "C", "C", "C", "C", "C", "C", "Pb", "Pb", "Pb", "Pb", "Pb", "Pb", "Pb", "Pb", "Pb", "Pb", "Pb", "Pb", "Pb", "Pb", "Pb", "Pb", "Pb", "Pb", "Pb", "Pb", "Pb", "Pb", "Pb", "Pb", "Pb", "Pb", "Pb", "Pb", "Pb", "Pb", "Pb", "Pb"], "positions_angstrom": [[-17.44, 5.034, 5.5], [-18.894, 2.517, 5.5], [-14.534, 5.034, 5.5], [-15.987, 2.517, 5.5], [-11.627, 5.034, 5.5], [-13.08, 2.517, 5.5], [-8.72, 5.034, 5.5], [-10.174, 2.517, 5.5], [-5.814, 5.034, 5.5], [-7.267, 2.517, 5.5], [-2.907, 5.034, 5.5], [-4.36, 2.517, 5.5], [-0.0, 5.034, 5.5], [-1.454, 2.517, 5.5], [-17.44, 1.678, 6.859], [-18.894, 4.195, 6.859], [-14.534, 1.678, 6.859], [-15.987, 4.195, 6.859], [-11.627, 1.678, 6.859], [-13.08, 4.195, 6.859], [-8.72, 1.678, 6.859], [-10.174, 4.195, 6.859], [-5.814, 1.678, 6.859], [-7.267, 4.195, 6.859], [-2.907, 1.678, 6.859], [-4.36, 4.195, 6.859], [-0.0, 1.678, 6.859], [-1.454, 4.195, 6.859], [-17.44, 0.0, 8.296], [-18.894, 2.517, 8.296], [-14.533, 0.0, 8.296], [-15.987, 2.517, 8.296], [-11.627, 0.0, 8.296], [-13.08, 2.517, 8.296], [-8.72, 0.0, 8.296], [-10.173, 2.517, 8.296], [-5.813, 0.0, 8.296], [-7.267, 2.517, 8.296], [-2.907, 0.0, 8.296], [-4.36, 2.517, 8.296], [0.0, 0.0, 8.296], [-1.453, 2.517, 8.296], [-17.436, 1.682, 9.675], [-18.894, 4.192, 9.668], [-14.535, 1.682, 9.675], [-15.986, 4.196, 9.67], [-11.622, 1.68, 9.679], [-13.078, 4.193, 9.668], [-8.724, 1.68, 9.682], [-10.169, 4.197, 9.683], [-5.812, 1.677, 9.668], [-7.27, 4.197, 9.679], [-2.901, 1.68, 9.682], [-4.355, 4.197, 9.68], [-0.002, 1.68, 9.679], [-1.456, 4.197, 9.682], [-17.431, 5.033, 11.185], [-18.885, 2.527, 11.184], [-14.538, 5.034, 11.184], [-15.985, 2.512, 11.163], [-11.617, 5.038, 11.19], [-13.084, 2.527, 11.183], [-8.72, 5.033, 11.18], [-10.174, 2.517, 11.185], [-5.811, 5.044, 11.179], [-7.276, 2.519, 11.187], [-2.902, 5.034, 11.181], [-4.346, 2.52, 11.189], [-0.005, 5.038, 11.188], [-1.448, 2.517, 11.185], [-17.427, 1.688, 12.426], [-18.89, 4.185, 12.37], [-14.538, 1.687, 12.425], [-15.983, 4.204, 12.378], [-11.654, 1.675, 12.423], [-13.076, 4.185, 12.37], [-8.726, 1.698, 12.416], [-10.165, 4.217, 12.427], [-5.81, 1.664, 12.364], [-7.247, 4.196, 12.426], [-2.891, 1.699, 12.42], [-4.372, 4.198, 12.428], [0.034, 1.674, 12.423], [-1.453, 4.216, 12.424], [-3.187, 5.268, 14.227], [-1.032, 7.801, 14.239], [-8.448, 5.268, 14.22], [-5.817, 8.111, 14.153], [-13.268, 5.597, 14.162], [-10.612, 7.806, 14.248], [-18.716, 5.606, 14.155], [-15.986, 7.786, 14.173], [-3.328, 7.894, 17.011], [-0.716, 5.377, 17.028], [-8.297, 7.897, 17.01], [-5.811, 5.45, 16.938], [-13.439, 7.987, 16.964], [-10.905, 5.379, 17.026], [-18.525, 7.985, 16.967], [-15.98, 5.419, 16.932], [-3.266, 5.411, 19.438], [-0.723, 7.928, 19.438], [-8.353, 5.411, 19.438], [-5.81, 7.928, 19.438], [-13.44, 5.411, 19.438], [-10.896, 7.928, 19.438], [-18.526, 5.411, 19.438], [-15.983, 7.928, 19.438], [-3.266, 7.928, 21.915], [-0.723, 5.411, 21.915], [-8.353, 7.928, 21.915], [-5.81, 5.411, 21.915], [-13.44, 7.928, 21.915], [-10.896, 5.411, 21.915], [-18.526, 7.928, 21.915], [-15.983, 5.411, 21.915]]}, "structure_relaxed_by_DFT": {"cell_angstrom": [[-0.0, 5.035, 0.0], [-20.347, 0.0, 0.0], [0.0, 0.0, 27.415]], "elements": ["W", "W", "W", "W", "W", "W", "W", "W", "W", "W", "W", "W", "W", "W", "C", "C", "C", "C", "C", "C", "C", "C", "C", "C", "C", "C", "C", "C", "W", "W", "W", "W", "W", "W", "W", "W", "W", "W", "W", "W", "W", "W", "C", "C", "C", "C", "C", "C", "C", "C", "C", "C", "C", "C", "C", "C", "W", "W", "W", "W", "W", "W", "W", "W", "W", "W", "W", "W", "W", "W", "C", "C", "C", "C", "C", "C", "C", "C", "C", "C", "C", "C", "C", "C", "Pb", "Pb", "Pb", "Pb", "Pb", "Pb", "Pb", "Pb", "Pb", "Pb", "Pb", "Pb", "Pb", "Pb", "Pb", "Pb", "Pb", "Pb", "Pb", "Pb", "Pb", "Pb", "Pb", "Pb", "Pb", "Pb", "Pb", "Pb", "Pb", "Pb", "Pb", "Pb"], "positions_angstrom": [[-17.44, 5.034, 5.5], [-18.894, 2.517, 5.5], [-14.534, 5.034, 5.5], [-15.987, 2.517, 5.5], [-11.627, 5.034, 5.5], [-13.08, 2.517, 5.5], [-8.72, 5.034, 5.5], [-10.174, 2.517, 5.5], [-5.814, 5.034, 5.5], [-7.267, 2.517, 5.5], [-2.907, 5.034, 5.5], [-4.36, 2.517, 5.5], [-0.0, 5.034, 5.5], [-1.454, 2.517, 5.5], [-17.44, 1.678, 6.859], [-18.894, 4.195, 6.859], [-14.534, 1.678, 6.859], [-15.987, 4.195, 6.859], [-11.627, 1.678, 6.859], [-13.08, 4.195, 6.859], [-8.72, 1.678, 6.859], [-10.174, 4.195, 6.859], [-5.814, 1.678, 6.859], [-7.267, 4.195, 6.859], [-2.907, 1.678, 6.859], [-4.36, 4.195, 6.859], [-0.0, 1.678, 6.859], [-1.454, 4.195, 6.859], [-17.44, 0.0, 8.296], [-18.894, 2.517, 8.296], [-14.533, 0.0, 8.296], [-15.987, 2.517, 8.296], [-11.627, 0.0, 8.296], [-13.08, 2.517, 8.296], [-8.72, 0.0, 8.296], [-10.173, 2.517, 8.296], [-5.813, 0.0, 8.296], [-7.267, 2.517, 8.296], [-2.907, 0.0, 8.296], [-4.36, 2.517, 8.296], [0.0, 0.0, 8.296], [-1.453, 2.517, 8.296], [-17.437, 1.679, 9.664], [-18.896, 4.197, 9.657], [-14.538, 1.678, 9.665], [-15.987, 4.192, 9.666], [-11.625, 1.679, 9.667], [-13.079, 4.197, 9.657], [-8.727, 1.677, 9.674], [-10.17, 4.194, 9.674], [-5.814, 1.681, 9.657], [-7.273, 4.195, 9.668], [-2.901, 1.677, 9.674], [-4.356, 4.195, 9.667], [-0.003, 1.679, 9.667], [-1.458, 4.194, 9.674], [-17.432, 5.029, 11.168], [-18.89, 2.515, 11.157], [-14.544, 5.029, 11.168], [-15.988, 2.508, 11.146], [-11.621, 5.025, 11.171], [-13.086, 2.515, 11.157], [-8.723, 5.029, 11.159], [-10.179, 2.511, 11.157], [-5.815, 5.03, 11.151], [-7.28, 2.51, 11.174], [-2.906, 5.029, 11.158], [-4.35, 2.51, 11.173], [-0.007, 5.026, 11.171], [-1.45, 2.511, 11.157], [-17.435, 1.678, 12.393], [-18.891, 4.138, 12.33], [-14.541, 1.678, 12.393], [-15.988, 4.206, 12.348], [-11.665, 1.65, 12.389], [-13.084, 4.138, 12.329], [-8.731, 1.699, 12.388], [-10.173, 4.211, 12.388], [-5.814, 1.614, 12.328], [-7.244, 4.176, 12.392], [-2.898, 1.698, 12.386], [-4.385, 4.176, 12.392], [0.035, 1.65, 12.389], [-1.456, 4.211, 12.388], [-3.182, 5.219, 14.173], [-1.11, 7.736, 14.167], [-8.442, 5.221, 14.175], [-5.813, 8.076, 14.078], [-13.219, 5.6, 14.07], [-10.511, 7.732, 14.165], [-18.756, 5.601, 14.07], [-15.986, 7.764, 14.135], [-3.343, 7.924, 17.039], [-0.671, 5.399, 17.043], [-8.281, 7.926, 17.04], [-5.811, 5.46, 16.98], [-13.448, 7.996, 16.958], [-10.95, 5.395, 17.044], [-18.52, 7.997, 16.959], [-15.982, 5.4, 16.926], [-3.267, 5.403, 19.344], [-0.723, 7.92, 19.344], [-8.353, 5.403, 19.344], [-5.81, 7.92, 19.344], [-13.44, 5.403, 19.344], [-10.897, 7.92, 19.344], [-18.527, 5.403, 19.344], [-15.983, 7.92, 19.344], [-3.267, 7.921, 21.82], [-0.723, 5.403, 21.82], [-8.353, 7.921, 21.82], [-5.81, 5.403, 21.82], [-13.44, 7.921, 21.82], [-10.897, 5.403, 21.82], [-18.527, 7.921, 21.82], [-15.983, 5.403, 21.82]]}, "work_of_adhesion_is_capped": "The calculated work to part is larger than the metal's own work of cohesion, so the work of adhesion is the latter. The work to part is the interface's, and a margin of under about 0.1 J/m² doesn't settle which would break first.", "run_times": ["search of a film's placings with PET-MAD (116 atoms): 115 s on 16 vCPUs (AMD EPYC).", "r²SCAN+rVV10 relaxation of a slab, 5 runs (32 to 116 atoms): 35 to 419 s each on 16 vCPUs (AMD EPYC)."]}